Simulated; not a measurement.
{"subject": "A step of wet etching: the W–O bond of WO₂(OH)–OWO₂OH, attacked in water by water, with 3 further water molecules", "context": "The cluster is a free molecule that stands for one site of WO₃, as on the metal in an oxidising bath, with no lattice to hold it. A metal starts with at most four neighbours here, fewer than it has in many solids, and so may react far more easily than its film. Its levels include its uptake of water, which is taken to be fast, so they aren't like for like with a nonmetal's. It can take up only the case's own few waters, which it shares with any second metal, so it may still have too few. The etchant is met in rinses and every aqueous bath. Clusters and etchants are crossed systematically, so this needn't be a workable etch, and one step's rate isn't a film's etch rate.", "cluster_smiles": "[O]=[W](=[O])([OH])[O:2][W:1](=[O])(=[O])[OH]", "etchant_smiles": "[OH2:3]", "numbered_atoms": "1 is the centre, 2 leaves it, and 3 or an atom like it attacks. Protons on N, O, S and halogens are free to move, so the names are of the starting forms.", "total_charge": 0, "method": {"search": "A learned potential (OrbMol-v2), with a correction for the solvent that we fitted to DFT, searched at random for the complexes, intermediates and saddles, with protons passing directly or by way of the other molecules. It kept only paths on which the named etchant breaks the named bond, though a water may bind the centre too, and which leave the cluster's other bonds whole. So an attack by another of the molecules, on another bond or on a capping group may be faster. It also left out structures with a further bridge to a metal, which can be much lower. Most of that search ran on a quicker network that we taught to copy the potential, which then refined the lowest. A second search tried more of the waters on each metal, and other ways of sharing them and their protons, at the minima and saddles of the likelier paths, and a third did so again at those that then seemed to decide the barrier. DFT converged those that seemed clearly lower, and ωB97M-V chose among them. B3LYP-D4 binds each of a metal's ligands about 10 kJ/mol more weakly than ωB97M-V. That, and its liking for H₃O⁺, were then allowed for in choosing those forms, the paths and the side wells. All structures are closed shells, so no path by way of radicals, or of the solid's own electrons and holes, was searched.", "structures_and_vibrations": "B3LYP-D4 in PySCF, in a C-PCM continuum of water with SMD's radii (but at least 2 Å for metals), then converged the lowest candidates, followed each saddle downhill to both its ends by relaxations in short steps, and gave the vibrations, by differences of its forces. Its basis is def2-SVP on H to F, and def2-TZVP on heavier atoms without the main groups' f functions, with diffuse functions on N, chalcogens and halogens. Every structure, vibration and energy here is from DFT or beyond. ", "energies": "Final energies are single points by PySCF, in the def2-TZVPD basis with density fitting, in SMD's continuum of water at 25 °C, with SMD18's radii for Br and I and at least 2 Å for each metal. Elements past Kr have def2's scalar-relativistic core potentials, and there is no other relativity, no spin–orbit coupling and no counterpoise correction. The second continuum is C-PCM, with 1.2 times the van der Waals radii (1.32 Å for H, and at least 2.4 Å for metals) and no surface tensions. The values in a vacuum are on the same structures. There most ions with two or more negative charges don't bind their last electrons, which only the basis holds in. CCSD(T) is a composite estimate of its basis limit in a vacuum, with ωB97M-V's solvation energy added: Hartree–Fock in quadruple zeta, MP2's correlation extrapolated from triple and quadruple zeta (both by PySCF), and Psi4's DLPNO-CCSD(T) less its local MP2 in triple zeta, with its normal cut-offs, but for a tight one on pairs and looser ones on triples. The bases are jun-cc-pV(n+d)Z for H, B to F and Al to Cl, cc-pwCVnZ for the d block, and aug-cc-pwCVnZ less its highest diffuse shell for the heavier p block, with core potentials from Cu on. The d block's outer cores and the heavier p block's d shells are correlated, and other cores are frozen. On 14 small reactions of ours, the local approximation was 0.014 eV (0.6% of their mean size) from canonical CCSD(T) on average, and at most 0.04 eV (3%), and bound every complex a little too weakly.", "charges_and_bond_orders": "Charges, Wiberg's bond orders (both in intrinsic atomic orbitals) and frontier levels are ωB97M-V's in SMD. Atoms are numbered by their lines in that point's own structure, and angles are in degrees.", "free_energies": "A free energy adds to each method's energy the zero-point and thermal terms of a rigid rotor and harmonic oscillator, with Grimme's free-rotor entropy for soft modes, at 1 mol/L. Each state is the lowest arrangement that was found for it, with no symmetry number or entropy of conformers, so values are for one bond. Changes of conformer and of hydrogen bonds, the moves of protons away from an intermediate's centre or within the reactants' and products' complexes, and a metal's uptake of water are all taken to be fast.", "barriers_and_rates": "The barrier is the largest rise in free energy along the path, from the separate reactants, their complex, or any intermediate that is reached before that rise's top. B3LYP-D4, with estimated thermal terms, judges which minima off the path are so reached. But where such a minimum seemed deep enough to raise the barrier, and its way in lay within about 30 kJ/mol of that top, ωB97M-V at 25 °C settles it for all methods. Every method's barrier is along the path that is lowest by ωB97M-V, which needn't be its own lowest. Rates are Eyring's, with no tunnelling or recrossing. The continuum is that of pure water at 25 °C at every temperature, which is a rough stand-in for a hot or concentrated bath, and its own entropy is counted in the energy. Bringing molecules together costs a gas's entropy here, so a barrier from the separate reactants probably grows too fast with temperature, by roughly 15 kJ/mol in 100 K, and these rates give no reliable activation energy."}, "known_errors": "These calculations missed their check against measurements, in every method. On 31 measured rates of molecules in water, ωB97M-V's barriers are 13 kJ/mol (17%) off on average, which is over a hundredfold in rate. It orders 49 of 53 clearly different pairs of molecules' rates rightly, but its differences are about as far off as the measured ones are large. Against 19 etch rates of Si, Ge and their compounds, each taken as one site's barrier, it's 27 kJ/mol (30%) off, and orders only 16 of 21 clear pairs rightly, so it doesn't predict selectivities. Its 22 activation energies are 30 kJ/mol (51%) too low on average. No molecule tested an oxidation, fluoride's attack on Si, or any bond of Si or Ge but Si–O, and nothing tested HfO₂, ZrO₂, a low-k film or any III–V compound but AlN. For metals, ωB97M-V's barriers are 15 kJ/mol (29%) too low on average for eight exchanges on dissolved Al and Ga. Against nine etch rates of metals' oxides they are 44 (54%) too low, and order only 8 of 14 clear pairs rightly. In our own tests, three new searches in place of the one, with an earlier and less thorough way of following them up, moved 102 barriers by 4 kJ/mol (6%) on average, 13 of them by over 10, and by at most 26. Converging and vibrating the structures again in a triple-zeta basis on every atom moved 21 smaller cases' barriers by 1.2 kJ/mol (1.4%) on average, and by at most 4. The forces leave out the grid's response. Adding it, on a finer grid, moved 34 structures' free energies by 0.3 kJ/mol on average (0.4% of a typical barrier), and by at most 3.", "separate_reactants": {"about": "The zero of every level is the cluster alone at 1 mol/L, and the etchant together with its waters at 13.8 mol/L, which is pure water's 55.3 shared among such clusters, each in the continuum. Its metal has taken up no more water there, so the other levels include any that it then binds.", "cluster": {"centre": "W6", "centre's_charge": 2.16, "centre's_neighbours": [{"atoms": "W6–O5", "group": "O(W), which leaves", "length_ang": 1.892, "bond_order": 0.8, "charge": -0.81, "hydrogen_bonds_accepted": 0}, {"atoms": "W6–O7", "group": "OH", "length_ang": 1.877, "bond_order": 0.91, "charge": -0.78, "hydrogen_bonds_accepted": 0, "angle_from_the_leaving_atom": 113}, {"atoms": "W6–O8", "group": "O", "length_ang": 1.726, "bond_order": 1.68, "charge": -0.71, "hydrogen_bonds_accepted": 0, "angle_from_the_leaving_atom": 110}, {"atoms": "W6–O9", "group": "O", "length_ang": 1.725, "bond_order": 1.69, "charge": -0.71, "hydrogen_bonds_accepted": 0, "angle_from_the_leaving_atom": 109}], "highest_filled_eV": -11.31, "lowest_empty_eV": 0.129, "imaginary_modes_counted_as_real_per_cm": ["20i"]}, "etchant_with_its_waters": {"molecules": "4 H₂O", "highest_filled_eV": -11.552}}, "mechanism": "hydrolysis, in which the metal's uptake of water isn't counted as a step of its own", "lowest_path_found": [{"point": "the reactants' complex", "molecules": "W₂H₁₀O₁₁", "free_energy_at_25_C_kJ_per_mol": {"ωB97M-V": -47.4, "PBE0-D3(BJ)": -29.0, "r²SCAN-D4": -51.1, "LC-ωPBE-D3(BJ)": -48.3, "ωB97M-V in C-PCM": -79.2}, "energy_without_thermal_terms_by_ωB97M-V_kJ_per_mol": -113.9, "centre": "W6", "centre's_charge": 2.06, "centre's_neighbours": [{"atoms": "W6–O5", "group": "O(W), which leaves", "length_ang": 1.902, "bond_order": 0.79, "charge": -0.84, "hydrogen_bonds_accepted": 0}, {"atoms": "W6–O7", "group": "O", "length_ang": 1.732, "bond_order": 1.68, "charge": -0.7, "hydrogen_bonds_accepted": 0, "angle_from_the_leaving_atom": 101}, {"atoms": "W6–O8", "group": "OH", "length_ang": 1.938, "bond_order": 0.77, "charge": -0.83, "hydrogen_bonds_accepted": 0, "angle_from_the_leaving_atom": 149}, {"atoms": "W6–O9", "group": "O", "length_ang": 1.752, "bond_order": 1.54, "charge": -0.75, "hydrogen_bonds_accepted": 1, "angle_from_the_leaving_atom": 97}, {"atoms": "W6–O12", "group": "OH₂", "length_ang": 2.444, "bond_order": 0.16, "charge": -0.7, "hydrogen_bonds_accepted": 1, "angle_from_the_leaving_atom": 79}, {"atoms": "W6–O13", "group": "OH₂", "length_ang": 2.311, "bond_order": 0.23, "charge": -0.72, "hydrogen_bonds_accepted": 0, "angle_from_the_leaving_atom": 76}]}, {"point": "saddle 1", "what": "Between the two ends of its descents, W6–O5 breaks.", "unstable_mode_per_cm": "46i", "that_mode_mostly_changes": ["O5–W6"], "free_energy_at_25_C_kJ_per_mol": {"ωB97M-V": -12.1, "PBE0-D3(BJ)": -3.1, "r²SCAN-D4": -18.7, "LC-ωPBE-D3(BJ)": -11.4, "ωB97M-V in C-PCM": -43.6}, "energy_without_thermal_terms_by_ωB97M-V_kJ_per_mol": -78.6, "centre": "W6", "centre's_charge": 2.13, "centre's_neighbours": [{"atoms": "W6–O5", "group": "O(W), which leaves", "length_ang": 2.957, "bond_order": 0.05, "charge": -0.72, "hydrogen_bonds_accepted": 0}, {"atoms": "W6–O7", "group": "OH", "length_ang": 1.857, "bond_order": 0.97, "charge": -0.79, "hydrogen_bonds_accepted": 0, "angle_from_the_leaving_atom": 78}, {"atoms": "W6–O8", "group": "O", "length_ang": 1.728, "bond_order": 1.69, "charge": -0.71, "hydrogen_bonds_accepted": 0, "angle_from_the_leaving_atom": 169}, {"atoms": "W6–O9", "group": "OH", "length_ang": 1.893, "bond_order": 0.86, "charge": -0.8, "hydrogen_bonds_accepted": 0, "angle_from_the_leaving_atom": 64}, {"atoms": "W6–O13", "group": "O", "length_ang": 1.746, "bond_order": 1.53, "charge": -0.76, "hydrogen_bonds_accepted": 1, "angle_from_the_leaving_atom": 79}]}, {"point": "the products' complex", "molecules": "WH₆O₆ + WH₄O₅", "free_energy_at_25_C_kJ_per_mol": {"ωB97M-V": -15.9, "PBE0-D3(BJ)": -3.0, "r²SCAN-D4": -20.6, "LC-ωPBE-D3(BJ)": -16.2, "ωB97M-V in C-PCM": -44.9}, "energy_without_thermal_terms_by_ωB97M-V_kJ_per_mol": -79.4, "centre": "W6", "centre's_charge": 2.12, "centre's_neighbours": [{"atoms": "W6–O5", "group": "OH₂(W), which leaves", "length_ang": 6.21, "bond_order": 0, "charge": -0.72, "hydrogen_bonds_accepted": 0}, {"atoms": "W6–O7", "group": "OH", "length_ang": 1.923, "bond_order": 0.8, "charge": -0.83, "hydrogen_bonds_accepted": 0}, {"atoms": "W6–O8", "group": "O", "length_ang": 1.733, "bond_order": 1.69, "charge": -0.71, "hydrogen_bonds_accepted": 0}, {"atoms": "W6–O9", "group": "O", "length_ang": 1.749, "bond_order": 1.52, "charge": -0.76, "hydrogen_bonds_accepted": 1}, {"atoms": "W6–O10", "group": "OH₂", "length_ang": 2.332, "bond_order": 0.22, "charge": -0.76, "hydrogen_bonds_accepted": 0}, {"atoms": "W6–O12", "group": "OH", "length_ang": 1.882, "bond_order": 0.91, "charge": -0.81, "hydrogen_bonds_accepted": 0}]}], "barrier": {"at_25_C_kJ_per_mol": {"ωB97M-V": 35.4, "PBE0-D3(BJ)": 26.0, "r²SCAN-D4": 32.4, "LC-ωPBE-D3(BJ)": 36.9, "ωB97M-V in C-PCM": 35.7}, "range_over_the_methods_kJ_per_mol": 10.9, "that_range_as_percent_of_ωB97M-V's_barrier": 31, "by_ωB97M-V_it_runs": "from the reactants' complex to saddle 1", "its_parts_by_ωB97M-V_kJ_per_mol": {"energy_in_a_vacuum": -74.4, "the_continuum": 109.7, "zero_point_energy": -3.2, "thermal_enthalpy": -3.9, "minus_T_times_entropy": 7.2}, "the_same_rise_by_the_structures'_B3LYP-D4_kJ_per_mol": 27.6}, "rates": [{"celsius": 25, "barrier_by_ωB97M-V_kJ_per_mol": 35.4, "log10_of_the_rate_per_second_in_pure_water": {"ωB97M-V": 6.6, "PBE0-D3(BJ)": 8.2, "r²SCAN-D4": 7.1, "LC-ωPBE-D3(BJ)": 6.3, "ωB97M-V in C-PCM": 6.5}}, {"celsius": 80, "barrier_by_ωB97M-V_kJ_per_mol": 36.9, "log10_of_the_rate_per_second_in_pure_water": {"ωB97M-V": 7.4, "PBE0-D3(BJ)": 8.8, "r²SCAN-D4": 7.8, "LC-ωPBE-D3(BJ)": 7.2, "ωB97M-V in C-PCM": 7.4}}, {"celsius": 160, "barrier_by_ωB97M-V_kJ_per_mol": 39.6, "log10_of_the_rate_per_second_in_pure_water": {"ωB97M-V": 8.2, "PBE0-D3(BJ)": 9.3, "r²SCAN-D4": 8.5, "LC-ωPBE-D3(BJ)": 8.0, "ωB97M-V in C-PCM": 8.2}}], "net_reaction": {"about": "That bond's reaction with the neutral reagent, between separate molecules in the continuum with no explicit water, each at 1 mol/L but for water, which is pure. Against eight measured equilibria, ωB97M-V's net reactions are 28 kJ/mol (109%) too favourable for the four in which HF replaces a borate's OH, and 6 (47%) off on average for the rest.", "smiles": "O + [O]=[W](=[O])([OH])[O][W](=[O])(=[O])[OH] >> [O]=[W](=[O])([OH])[OH] + [O]=[W](=[O])([OH])[OH]", "free_energy_at_25_C_kJ_per_mol": {"ωB97M-V": 1.2, "PBE0-D3(BJ)": 3.6, "r²SCAN-D4": 1.2, "LC-ωPBE-D3(BJ)": 4.3, "CCSD(T)": 12.2, "ωB97M-V in C-PCM": -3.8}, "energy_without_thermal_terms_by_ωB97M-V_kJ_per_mol": 19.2}, "starts_in_the_search": 10922, "series": ["MO₂(OH)–OMO₂OH, in which what changes is the element M", "WO₂(OH)–OWO₂OH with each etchant"], "structures_ang": {"the separate cluster": ["O -0.228 2.588 -0.839", "W -0.956 1.049 -1.123", "O -0.570 0.574 -2.736", "O -2.811 1.260 -0.918", "O -0.239 -0.227 0.076", "W 1.154 -0.671 1.278", "O 2.332 -1.953 0.576", "O 2.083 0.738 1.639", "O 0.449 -1.233 2.748", "H -3.438 0.774 -1.482", "H 2.223 -2.899 0.780"], "the reactants' complex": ["O 0.857 3.006 -1.548", "W -0.399 1.886 -1.111", "O -1.042 1.339 -2.632", "O -1.973 0.563 -0.011", "O 0.669 0.339 -0.689", "W 1.635 -0.867 0.422", "O 3.271 -0.430 0.061", "O 1.991 -2.685 0.989", "O 1.305 -0.079 1.951", "O 0.107 2.276 1.153", "O -1.732 3.214 -0.626", "O -0.643 -1.723 0.651", "O 1.330 -2.034 -1.550", "H -1.582 -0.298 0.278", "H 1.197 -2.995 -1.498", "H 0.505 1.500 1.617", "H -0.650 2.559 1.689", "H -0.874 -2.443 0.038", "H -2.661 2.940 -0.567", "H -2.368 0.957 0.783", "H -0.851 -2.058 1.540", "H 1.259 -3.280 1.210", "H 0.649 -1.687 -2.150"], "saddle 1": ["O -0.348 1.263 -0.280", "W 0.155 -0.073 1.555", "O 0.763 -0.800 3.006", "O -0.343 1.598 2.394", "O -1.387 -0.845 1.271", "W -2.274 -1.866 -1.358", "O -0.549 -2.540 -1.235", "O -3.007 -2.634 -2.722", "O -3.407 -2.275 0.102", "O 2.141 1.042 1.253", "O 1.069 -1.146 0.176", "O 2.131 1.773 -1.343", "O -2.224 -0.150 -1.675", "H -0.688 2.280 1.796", "H -3.092 -1.843 0.924", "H -1.011 0.810 -0.855", "H 2.290 1.368 0.327", "H 2.235 1.815 1.834", "H 0.161 -2.018 -0.718", "H 2.537 1.157 -1.974", "H 0.433 1.475 -0.843", "H 2.398 2.659 -1.634", "H 2.017 -1.050 0.000"], "the products' complex": ["O 0.318 3.489 -0.899", "W -0.388 1.943 -0.570", "O 0.273 0.882 -1.791", "O -1.686 0.142 0.146", "O -1.387 2.810 1.337", "W 0.805 -2.744 -0.370", "O 2.395 -3.537 0.365", "O 0.084 -4.189 -0.999", "O -0.341 -2.150 0.811", "O 2.091 -0.975 0.440", "O -2.133 2.385 -1.279", "O 0.826 -1.705 -1.938", "O 0.780 1.282 0.853", "H -2.335 0.329 0.842", "H 2.888 -0.763 -0.070", "H 1.614 -0.111 0.597", "H -2.266 3.192 1.169", "H -1.499 2.213 2.097", "H -2.815 1.696 -1.253", "H -1.193 -0.667 0.435", "H 0.672 -0.718 -1.882", "H 2.492 -4.494 0.230", "H 0.805 1.690 1.732"]}, "run_times": ["search by a learned potential (OrbMol-v2) plus a model of solvation, 6 runs (11 to 23 atoms): 97 to 1,531 s each on 16 vCPUs (AMD EPYC).", "convergence of saddles, with the descents to their ends, by B3LYP-D4 in C-PCM water, in PySCF, 2 runs (23 atoms): 387 to 1,043 s each on 8 vCPUs (AMD EPYC).", "relaxation of the lowest candidates by B3LYP-D4 in C-PCM water, in PySCF, 6 runs (11 to 23 atoms): 170 to 751 s each on 8 vCPUs (AMD EPYC, Intel Xeon).", "vibrations by B3LYP-D4 in C-PCM water, in PySCF, 5 runs (11 to 23 atoms): 156 to 1,499 s each on 16 vCPUs (AMD EPYC).", "def2-TZVPD single points in PySCF, in four functionals in SMD water, and in ωB97M-V also in C-PCM and a vacuum, 7 runs (23 atoms): 700 to 936 s each on 8 vCPUs (AMD EPYC).", "relaxation of the lowest candidates by B3LYP-D4 in C-PCM water, in PySCF, 3 runs (3 to 12 atoms): 17 to 133 s each on 4 vCPUs (AMD EPYC).", "vibrations by B3LYP-D4 in C-PCM water, in PySCF, 3 runs (3 to 12 atoms): 7 to 235 s each on 4 vCPUs (AMD EPYC, Intel Xeon).", "search by a learned potential (OrbMol-v2) plus a model of solvation, 2 runs (3 to 7 atoms): 10 to 144 s each on 4 vCPUs (AMD EPYC).", "def2-TZVPD single points in PySCF, in four functionals in SMD water, and in ωB97M-V also in C-PCM and a vacuum, 4 runs (3 to 12 atoms): 18 to 511 s each on 4 vCPUs (AMD EPYC)."]}